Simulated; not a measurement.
{"formula": "CrFe3Al2", "space_group": "Cmmm", "property": "surface energy and work function", "of": {"face": "(0 1 0)", "terminations": ["Fe2Al2, with CrFe2Al at 2.07 Å beneath it as cut", "CrFe2Al, with CrFe2Al at 2.05 Å beneath it as cut"]}, "method": {"name": "r²SCAN on a slab", "program": "dft", "known_error": "In our r²SCAN tests on four faces of Fe and Ni, work functions were 0.25 to 1.0 eV too low, and Fe's mean surface energy matched measurement; other magnets' are untested."}, "notes": ["The surface stress is rough: in our test on one face of a metal, it went from 0.8 to 1.9 N/m with the mesh and the thickness.", "The moments are sizes, for each element's outermost atoms, however deep those lie. Each is within a sphere whose radius is about 0.4 of its atom's shortest bond, so a change in that bond at the face changes the value by that alone.", "The slab's two sides differ, so its energy and stress are their means, and any pair of numbers is in the order of the terminations.", "The slab is bare and stoichiometric. A learned potential (PET-OMat) chose its cut and starting positions, from which r²SCAN relaxed it, with its middle held. A reconstruction may have been missed, and no other thickness was tried.", "The remaining notes are on the crystal's structure and ground state.", "r²SCAN puts the magnetic metals Cr, Fe and Co too low in energy beside many of their compounds, so one that has been made can seem unstable, most of all where that element is among its competing phases.", "r²SCAN can give a metal moments that are too large, or that the real one lacks, and can choose the wrong order."], "caution": "Some of these results are doubtful; see the notes after them.", "structure": {"cell": {"a": 4.127, "b": 12.406, "c": 5.673}, "sites": [["Cr", "4i", 0, 0.1611, 0], ["Fe", "4k", 0, 0, 0.2435], ["Fe", "8n", 0, 0.3288, 0.2361], ["Al", "2b", 0.5, 0, 0], ["Al", "2c", 0.5, 0, 0.5], ["Al", "4j", 0, 0.1653, 0.5]], "relaxed_in": "r²SCAN", "starting_structure": "a calculated one from the Alexandria database", "slab": {"atoms": 48, "thickness_A": 12.4, "surface_cell": {"a": 5.67, "b": 8.25, "gamma": 90.0}}}, "values": {"mean_surface_energy_J_per_m2": 1.98, "work_function_eV": [4.65, 4.67], "mean_tensile_surface_stress_averaged_over_directions_N_per_m": 1.2, "outer_atoms_move_out_from_slab_middle_A": [{"Al": 0.06, "Fe": -0.02}, {"Fe": 0.0, "Al": 0.16, "Cr": 0.07}], "moment_within_spheres_of_topmost_atoms_μB": [{"Fe": 2.63, "Cr": 0.82}, {"Fe": 2.67, "Cr": 2.48}], "their_moment_within_spheres_in_the_crystal_μB": [{"Fe": 2.11, "Cr": 0.57}, {"Fe": 2.33, "Cr": 0.57}]}, "ground_state": {"method": "r²SCAN", "program": "dft", "energy_above_hull_meV_per_atom": 165, "magnetic_order": "antiferromagnetic"}, "notes_on_the_results": {"notes": ["The slab was started in the crystal's magnetic order, and no other was tried, but the spins of some Cr atoms near a face turned over.", "The cut breaks 25.6 Fe–Al (2.51 to 2.60 Å), 17.1 Fe–Fe (2.93 to 2.99 Å), 8.5 Al–Al (2.88 to 2.94 Å), 8.5 Cr–Al (2.84 to 2.91 Å) and 8.5 Cr–Fe (2.43 Å) bonds per nm², for the two new faces together.", "The remaining notes are on the crystal's structure and ground state.", "In its magnetic order, a distortion strains the crystal by up to 1.5% and shifts atoms by up to 0.02 Å, which is averaged out in the structure that is given."]}, "run_times": {"this_property": ["The learned potential PET-OMat, first guess at the structure, which DFT may not use (24 atoms): 9 s on 4 vCPUs (Intel Xeon).", "The learned potential PET-OMat, screening and relaxations of candidate slabs, 4 runs: from 70 s (at most 96 atoms, 1 face) to 4.4 min (at most 96 atoms, 11 faces) on 16 vCPUs (AMD EPYC), summing to 8.9 min.", "r²SCAN relaxation in a fixed cell, 6 runs (spin-polarised, cell with vacuum): from 2.4 min (48 atoms, 30 k-points, 5 steps) to 55 min (72 atoms, 25 k-points, 23 steps) on 16 vCPUs (Intel Xeon), summing to 2.8 h.", "r²SCAN single point, 9 runs (spin-polarised): from 57 s (24 atoms, 756 k-points) to 27 min (72 atoms, 49 k-points, cell with vacuum) on 16 vCPUs (Intel Xeon), summing to 68 min.", "Together these used 66 vCPU-hours.", "These runs were for 6 cuts of its faces together."]}}